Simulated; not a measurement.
{"formula": "MgTiO3", "space_group": "R3c", "property": "core-level shift in X-ray photoemission", "of": {"line": "Mg 2p", "reference": "magnesium, in space group 194"}, "method": {"name": "r²SCAN without spin–orbit coupling, with a core electron taken out of one atom in a supercell of 80 atoms, and the valence electrons relaxed (ΔSCF). Our own script subtracts the reference crystal's result", "program": "VASP 6.6.1, with our DFT code and pydefect 0.10.1 for a charged supercell's images", "known_error": "In our tests on 16 lines of oxides with a gap, 11 shifts were 0.4 to 1.5 eV above the measured ones, by 1.1 on average, and the others, which were Ti's and those of the narrow-gap Bi₂O₂Se, were up to 0.8 below them."}, "notes": ["The hole leaves the supercell charged. The screening part includes a correction of +0.47 eV for its periodic images, with the electrons' permittivity of 4.4 to 4.9 that our DFT code gives in r²SCAN.", "Where Mg is bonded to oxygen or fluorine, as here, its line is less sure than usual. In our tests on oxides, a second code's shifts differed from VASP's by 0.3 to 0.5 eV.", "Counted from the valence band's top, as the known error's measurements of such crystals are too, a shift tells as much of that top as of the atom's charge. Counted from the Fermi level, as most spectra are, the line would lie higher by up to that top's real distance from the conduction band. The top is r²SCAN's, whose error differs between kinds of state, so a small shift between two crystals with unlike tops may be the functional's.", "A positive shift is a higher binding energy than the reference's. The initial-state part is from the level's depth in the ground state, and the screening part is positive where the hole is screened less well than in the reference. Satellites, vibrations and surfaces are left out.", "The level's depth is from the crystal's own cell, and the screening part from two runs of the supercell with the same settings, with the hole and without. There the hole's atom is a species of its own, and the others may have softer PAW files.", "The reference was calculated at its measured structure.", "The remaining notes are on the crystal's structure and ground state.", "In a wide-gap oxide of Ti, V, Nb, Ta, Mo or W, the gap in r²SCAN is typically 0 to 15% below the measured edge of absorption, by our tests."], "caution": "The crystal's structure or ground state is in some doubt; see the notes after the results.", "structure": {"cell": {"a": 5.069, "c": 13.74}, "sites": [["Mg", "6a", 0, 0, 0], ["Ti", "6a", 0, 0, 0.2141], ["O", "18b", 0.0426, 0.3465, 0.2735]], "relaxed_in": "r²SCAN", "starting_structure": "a calculated one from the Materials Cloud three-dimensional crystals database, as copied in the data set Massive Atomic Diversity"}, "values": {"binding_energy_from_the_valence_band_top_eV": 47.26, "binding_energy_shift_eV": -2.24, "initial_state_part_eV": -4.23, "screening_part_eV": 1.99, "counted_from": "the valence band's top", "reference_counted_from": "the Fermi level"}, "ground_state": {"method": "r²SCAN", "program": "our DFT code", "energy_above_hull_meV_per_atom": 21, "magnetic_order": "none"}, "notes_on_the_results": {"notes": ["The remaining notes are on the crystal's structure and ground state.", "The crystal lies 21 meV per atom above another structure of this formula, a measured one (COD 9003758) in space group R-3."]}, "run_times": {"this_property": ["Our DFT code, r²SCAN DFPT permittivity and Born charges with their ground state (10 atoms, 108 k-points, 108-point k-mesh for the density and further k-points of its own for the field's response): 8 s on 4 vCPUs (AMD EPYC).", "pydefect, image-charge correction: 2 s on 4 vCPUs (AMD EPYC).", "Its runs, timed or not, include those on its reference."]}}